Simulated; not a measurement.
{"what": "Modifying a surface, as before an etch: added I, on bare Al(110)", "coverage": "12 I atoms in the cell, which is 13.3 per nm², or 3/2 for each (1×1) cell of the unreconstructed face", "series": "The coverage changes, through 1, 2, 4, 6, 8 and 12 in the cell.", "method": "Plane-wave PAW DFT in our DFT code, with a smooth cutoff centred on 570 eV, a shifted 3×4 mesh, a dipole correction, and Gaussian smearing of 0.2 eV, extrapolated to zero. Slabs and gases were relaxed in r²SCAN+rVV10. RPBE and rev-vdW-DF2 are single points on the r²SCAN+rVV10 structures and lattice, and of those only rev-vdW-DF2 has dispersion. The cell keeps the untreated lattice, so a modified layer can be strained. Energies have no zero-point, thermal or spin–orbit terms, and none is a barrier. Each slab's energy had a search for lower electronic states, spin-polarised ones included. Each gas is the lowest of a few shapes, in each functional's own lowest spin, which needn't be the measured ground state.", "starting_surface": "Al₆₄, over 90.0 Å². The slab was cut from the bulk crystal, with 8 atomic layers. The lowest 3 are held at the bulk's places.", "search": "Basin hopping with short anneals, on the learned potentials PET-MAD-XS and PET-MAD-S (1.6), which have no spin, tried 11,419 structures, with the added atoms on the surface, in its bonds and beneath it. From the lowest, 200 more were tried on another learned potential. In at least one round the lowest there didn't count, as part of its layer had come off or stood too high. The lowest structures with other added elements were also tried here, first on a learned potential. The surface's own atoms could move, but none was added or lost. A structure didn't count if a molecule had come off, if two like added atoms had bonded, if one lay among the held atoms, or if it stood over 6 Å above the starting top. As that limit had refused lower structures here, a last search of 4,464 more, and then on the other potential, allowed 9 Å. DFT calculated 26 of them and relaxed 14, with PET-MAD-S choosing the optimiser's steps. DFT ranked them without spin, apart from the few that had a search for lower states. The lowest in this cell needn't be the real surface's form, nor one that it can reach.", "known_errors": "This kind's check against measurements passed for structures, and missed for energies and levels. In r²SCAN+rVV10, 25 bond lengths of adatoms on metals, Si and Ge were off by a mean 1.3% (0.03 Å), and the commonest site was right in all 30 layers, though for I on Ni(100) the lowest structure was a rebuilt one, and not the measured overlayer. It overbound H, O, Cl and I on metals by a mean 12% of the bond to the free atom (0.41 eV in 14 cases, against a mark of 8%), and by 28% in the four with a halogen. On those 14, rev-vdW-DF2 erred by 12% and RPBE by 5%. They take the lowest calculated coverage, which can be below the measured one. In r²SCAN+rVV10, eight changes of a work function, ionisation energy or electron affinity were off by a mean 38% (0.51 eV, against a mark of 25%), and 11 of 12 measured signs were right. The largest error was 87% (2.6 eV), for O on diamond, where the search found a rebuilt layer that the real surface needn't have. Against nine measured enthalpies of reactions among main-group gases, the bare electronic energies were off by a mean 2% (0.16 eV) in r²SCAN+rVV10, 8% in RPBE, 5% in rev-vdW-DF2 and 2% in HSE06. Against four of tungsten's fluorides, which also lack spin–orbit coupling, r²SCAN+rVV10 overbound by a mean 7% (0.9 eV). Removal energies haven't been checked against measurements, and aren't etch rates. They can jump by several eV between coverages, with how well the hole heals. Of about 1,600 whose remaining atoms another calculation also reached, a fifth were over 10% lower with the rest in its lowest known form. RPBE's removal energies can be far below the others'. In one test each on Si, TiN and HfO₂, relaxing the slabs in RPBE at its own volume raised them by 1, 5 and 19% (up to 0.65 eV), which closed under a fifth of that difference. A second search, twice as hard and from another seed, ended over 0.05 eV a cell above or below the first in 3 of 78 plain overlayers, and in 33 of 76 rebuilt layers. Those 33 differed by a median 3% of the mean reaction energy (0.04 eV), and four by over 10%. On the same structures and one k-point, VASP differed from our DFT code by a mean 0.7% in both 173 reaction energies (0.01 eV) and 100 removal energies (0.03 eV). Lower structures can still have been missed. A rebuilt layer's shift of levels depends on the structure that its search ended in, which all the methods share. In 76 such layers a second search moved it by a mean 22% (0.24 eV) in r²SCAN+rVV10, and by up to 2 eV, with a change of sign. It moved 78 plain overlayers' shifts by a mean 4%, and seven of those by 0.05 to 0.5 eV.", "doubts": ["Some of these results are doubtful; see the notes after them."], "lowest_structure_in_r²SCAN+rVV10": "Back bonds broken in the cell: 20. Added atoms that lie beneath a neighbour: 6. Atoms other than H, N, O, S and halogens that lie over 1.2 Å from the starting places that they best match: 3 Al (up to 7.1 Å; 3 lifted by over 1.5 Å, and at most 6.7).", "reaction_energies_eV (negative is downhill)": [{"reaction": "1/2 I₂(g) → I(surface)", "mean_from_the_starting_surface": {"r²SCAN+rVV10": -1.44, "RPBE": -0.96, "rev-vdW-DF2": -1.34}, "methods_on_its_sign": "they agree", "mean_from_8_to_12_in_the_cell": {"r²SCAN+rVV10": -1.24, "RPBE": -0.86, "rev-vdW-DF2": -1.21}}, {"reaction": "I(g) → I(surface)", "mean_from_the_starting_surface": {"r²SCAN+rVV10": -2.49, "RPBE": -1.96, "rev-vdW-DF2": -2.46}, "methods_on_its_sign": "they agree"}, {"reaction": "HI(g) → I(surface) + 1/2 H₂(g)", "mean_from_the_starting_surface": {"r²SCAN+rVV10": -1.39, "RPBE": -0.92, "rev-vdW-DF2": -1.33}, "methods_on_its_sign": "they agree"}], "taking_off_an_atom": {"about": "The energy to take one atom of the surface into the gas, alone or with ligands from within 5 Å. PET-MAD-S ranked up to 12 unlike atoms that have enough within that reach, mostly with only their own and the nearest others, and DFT relaxed what the easiest of those left behind. That had no further search, so each value is an upper bound on its reaction's energy in this cell. A lone atom was taken from a modified site. Bonds and moves are net changes, since a like atom can drop into the hole. Only these products were tried.", "from_this_surface": [{"leaves_as": "AlI₂(g)", "its_unpaired_electrons_in_r²SCAN+rVV10": 1, "energy_eV": {"r²SCAN+rVV10": 2.16, "RPBE": 1.35, "rev-vdW-DF2": 2.07}, "methods_on_the_sign": "they agree", "bonds_cut": {"Al–I": 2}, "its_ligands": "It had 2 of its 2 ligands already.", "atoms_tried": 3, "largest_move_of_the_rest_Å": 1.13}, {"leaves_as": "AlI(g)", "its_unpaired_electrons_in_r²SCAN+rVV10": 0, "energy_eV": {"r²SCAN+rVV10": 2.11, "RPBE": 1.2, "rev-vdW-DF2": 1.8}, "methods_on_the_sign": "they agree", "bonds_cut": {"Al–I": 3}, "net_bonds_gained_by_the_rest": {"Al–I": 1}, "its_ligands": "It had 1 of its 1 ligand already.", "atoms_tried": 3, "largest_move_of_the_rest_Å": 0.67, "doubts": ["Some of these results are doubtful; see the notes after them."], "notes_on_the_results": {"doubts": ["In r²SCAN+rVV10 the program warned of: density in vacuum.", "In RPBE the program warned of: density in vacuum.", "In rev-vdW-DF2 the program warned of: density in vacuum."]}}, {"leaves_as": "AlI₃(g)", "its_unpaired_electrons_in_r²SCAN+rVV10": 0, "energy_eV": {"r²SCAN+rVV10": 0.93, "RPBE": -0.35, "rev-vdW-DF2": 0.84}, "methods_on_the_sign": "they disagree, though the two with dispersion agree", "bonds_cut": {"Al–I": 2}, "net_bonds_gained_by_the_rest": {"Al–I": 1}, "its_ligands": "It had 3 of its 3 ligands already.", "atoms_tried": 3, "largest_move_of_the_rest_Å": 1.49}], "from_the_starting_surface": [{"leaves_as": "Al(g)", "its_unpaired_electrons_in_r²SCAN+rVV10": 1, "energy_eV": {"r²SCAN+rVV10": 3.92, "RPBE": 3.27, "rev-vdW-DF2": 3.48}, "methods_on_the_sign": "they agree", "bonds_cut": {"Al–Al": 7}, "atoms_tried": 3, "largest_move_of_the_rest_Å": 0.09}]}, "the_modified_layer": {"about": "All in r²SCAN+rVV10, as means over each group. For the surface's own atoms, two numbers are the values before and after the modification. Bonds are judged by distance. A back bond joins two of the starting surface's atoms, other than H and terminal groups, and counts as broken once it's 25% longer or another atom has gone into it. ICOHP (more negative for a stronger covalent bond, and not a bond energy) and the bond order ICOBI come from our DFT code's own, still provisional projection, and compare only between bonds of the same elements. Bader's charges are left out where their basins are in doubt. Löwdin's depend on the projection, and show only trends.", "added_atoms": [{"atoms": "5 I, bonded to 1 Al", "height_over_those_Å": 1.62, "Bader_charge_e": -0.72, "Löwdin_charge_e": -0.12, "I–Al": {"length_Å": 2.489, "range_Å": [2.47, 2.54], "ICOHP_eV": -5.89, "ICOBI": 1.01}}, {"atoms": "4 I, bonded to 2 Al, with at least one of those over 0.6 Å above it", "height_over_those_Å": 0.25, "Bader_charge_e": -0.75, "Löwdin_charge_e": 0.06, "I–Al": {"length_Å": 2.704, "range_Å": [2.56, 2.94], "ICOHP_eV": -3.92, "ICOBI": 0.64}}, {"atoms": "2 I, bonded to 1 Al, with at least one of those over 0.6 Å above it", "height_over_those_Å": -1.49, "Bader_charge_e": -0.74, "Löwdin_charge_e": -0.01, "I–Al": {"length_Å": 2.541, "ICOHP_eV": -5.18, "ICOBI": 0.84}}, {"atoms": "1 I, bonded to 2 Al", "height_over_those_Å": 2.09, "Bader_charge_e": -0.71, "Löwdin_charge_e": -0.01, "I–Al": {"length_Å": 2.818, "range_Å": [2.79, 2.85], "ICOHP_eV": -2.9, "ICOBI": 0.48}}], "lowest_and_highest_added_atom_over_the_starting_top_Å": [0.82, 8.76], "mean_distance_to_the_nearest_like_added_atom_Å": {"I": 3.97}, "the_surface's_atoms": [{"atoms": "5 Al, bonded to 1 I of the added atoms", "rise_Å": 0.01, "Bader_charge_e": [-0.01, 0.31], "change_of_Löwdin_charge_e": 0.02, "back_bonds_an_atom": {"before": 8.6, "kept": 7.2, "broken": 1.4}, "kept_back_bonds": {"to": "Al", "length_Å": [2.804, 2.817], "ICOHP_eV": [-1.94, -2.06], "ICOBI": [0.302, 0.321]}}, {"atoms": "3 lifted Al, bonded to 4 I of the added atoms", "rise_Å": 5.06, "Bader_charge_e": [-0.07, 2.2], "change_of_Löwdin_charge_e": 0.3, "back_bonds_an_atom": {"before": 7.0, "kept": 0.0, "broken": 7.0}}], "broken_back_bonds_in_the_cell": 20}, "levels_eV": {"work_function_before_and_after": {"r²SCAN+rVV10": [4.18, 4.91], "RPBE": [4.03, 4.74], "rev-vdW-DF2": [4.26, 4.97]}, "its_change": {"r²SCAN+rVV10": 0.73, "RPBE": 0.71, "rev-vdW-DF2": 0.71}}, "other_structures": {"others_that_r²SCAN+rVV10_relaxed_to_within_0.01_to_0.2_eV_a_cell": 1, "some_with_other_sites_or_bonds (which needn't be the next lowest)": [{"r²SCAN+rVV10_energy_above_this_one_eV_a_cell": 2.79, "added_atoms": "6 I bonded to 2 Al; 4 I bonded to 2 Al, with at least one of those over 0.6 Å above it; 2 I bonded to 3 Al. Broken bonds of the surface's own: 34."}]}, "structure": {"about": "Relaxed in r²SCAN+rVV10, in Cartesian Å, and without its 40 deepest atoms.", "cell": [[11.281, 0.0, 0.0], [0.0, 7.977, 0.0], [0.0, 0.0, 29.0]], "added": ["I 10.36 4.74 20.57", "I 9.08 0.27 18.42", "I 1.91 2.38 17.90", "I 5.63 5.53 17.89", "I 1.52 6.33 17.69", "I 9.49 4.40 16.56", "I 10.83 0.66 14.75", "I 3.57 0.10 14.66", "I 6.25 3.19 14.48", "I 7.27 7.24 14.39", "I 2.20 4.15 14.23", "I 9.82 4.06 12.64"], "others": ["Al 10.27 6.07 18.49", "Al 1.60 0.57 16.23", "Al 7.05 5.19 15.89", "Al 2.74 0.02 11.85", "Al 2.94 4.01 11.80", "Al 11.28 0.04 11.79", "Al 5.68 3.99 11.74", "Al 8.53 7.97 11.67", "Al 4.25 6.08 10.56", "Al 9.89 2.11 10.55", "Al 9.90 5.90 10.55", "Al 4.26 1.93 10.55", "Al 7.07 1.98 10.48", "Al 7.06 5.97 10.46", "Al 1.42 2.02 10.45", "Al 1.41 5.99 10.44", "Al 5.67 7.98 9.12", "Al 8.45 3.99 9.04", "Al 0.02 4.00 9.02", "Al 2.80 0.01 9.02", "Al 2.83 4.00 9.02", "Al 11.27 0.01 8.97", "Al 5.62 3.99 8.95", "Al 8.49 0.01 8.93"]}, "second_code": {"method": "r²SCAN+rVV10 single points on the same structures, in our DFT code and in VASP (600 eV), in eV. Both use one k-point, so they compare the codes and aren't converged values.", "1/2 I₂(g) → I(surface)": {"our DFT code": -1.45, "VASP": -1.44}}, "notes_on_the_results": {"doubts": ["In r²SCAN+rVV10 the program warned of: density in vacuum.", "In RPBE the program warned of: density in vacuum.", "In rev-vdW-DF2 the program warned of: density in vacuum."]}, "run_times": ["r²SCAN+rVV10 relaxation of the starting surface in our DFT code, with other functionals' single points (64 atoms): 290 s on 16 vCPUs (AMD EPYC).", "r²SCAN+rVV10 relaxations of a gas in our DFT code, with other functionals' single points, 8 runs (1 to 4 atoms): 29 to 2,811 s each on 8 vCPUs (AMD EPYC, Intel Xeon).", "relaxations with the treatment undone, on the learned potential PET-MAD-S (1.6): 26 s on 32 vCPUs (AMD EPYC 9755).", "r²SCAN+rVV10 relaxations of the surfaces that products leave behind, in our DFT code, with other functionals' single points, 2 runs (63 to 72 atoms): 539 to 1,665 s each on 32 vCPUs (AMD EPYC, AMD EPYC 9755).", "basin hopping on the learned potentials PET-MAD-XS and PET-MAD-S (1.6), 3 runs (76 atoms): 1,627 to 2,363 s each on 16 vCPUs (AMD EPYC).", "relaxations with a learned potential, and not DFT, 3 runs (76 atoms): 2 to 30 s each on one shared H100.", "r²SCAN+rVV10 relaxations of a coverage's candidates in our DFT code, with other functionals' single points, 2 runs (76 atoms): 1,256 to 1,771 s each on 32 vCPUs (AMD EPYC 9755, Intel Xeon).", "single point with r²SCAN+rVV10 in our DFT code, 2 runs (64 to 76 atoms): 127 to 153 s each on 16 vCPUs (AMD EPYC 9755, Intel Xeon)."]}